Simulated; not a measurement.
{"formula": "LaFeCoSi2", "space_group": "I-4m2", "property": "magnetic ordering temperature, exchange couplings and magnons", "method": {"name": "r²SCAN linear response, with a classical Monte Carlo", "program": "The DFT code and UppASD 6.0.2"}, "notes": ["The spins are turned slightly, with all the electrons free to relax, and the energy is mapped on E = −Σ J e·e over pairs of unit vectors, so a positive J favours parallel spins.", "The Curie–Weiss temperature is much rougher than an ordering temperature, and can have the wrong sign where couplings compete.", "A coupling's neighbours are the number of such pairs that an atom of its first site has, on average.", "The remaining notes are on the crystal's structure and ground state.", "r²SCAN puts the magnetic metals Cr, Fe and Co too low in energy beside many of their compounds, so one that has been made can seem unstable, most of all where that element is among its competing phases.", "r²SCAN can give a metal moments that are too large, or that the real one lacks, and can choose the wrong order."], "caution": "Some of these results are doubtful; see the notes after them.", "values": {"neel_temperature_K": 267, "mean_field_temperature_K": 587, "curie_weiss_temperature_K": -1140, "model_keeps_the_order": true, "magnon_bandwidth_meV": 357, "fastest_magnon_speed_km_per_s": 39, "mean_spins_with_what_they_induce_μB": {"Fe": 1.41, "Co": 0.92}, "chief_couplings": [{"pair": "Fe–Co", "distance_Å": 2.85, "neighbours": 4, "spins": "opposed", "J_meV": -53.7}, {"pair": "Fe–Co", "distance_Å": 6.38, "neighbours": 8, "spins": "opposed", "J_meV": -1.3}, {"pair": "Fe–Co", "distance_Å": 6.46, "neighbours": 4, "spins": "parallel", "J_meV": 1.3}, {"pair": "Fe–Co", "distance_Å": 6.46, "neighbours": 4, "spins": "parallel", "J_meV": -1.0}, {"pair": "Fe–Fe", "distance_Å": 4.03, "neighbours": 4, "spins": "parallel", "J_meV": -20.0}, {"pair": "Fe–Fe", "distance_Å": 5.7, "neighbours": 4, "spins": "parallel", "J_meV": -9.2}, {"pair": "Co–Co", "distance_Å": 4.03, "neighbours": 4, "spins": "parallel", "J_meV": -8.6}, {"pair": "Co–Co", "distance_Å": 5.7, "neighbours": 4, "spins": "parallel", "J_meV": -4.4}]}, "structure": {"cell": {"a": 4.032, "c": 10.085}, "sites": [["La", "2a", 0, 0, 0], ["Fe", "2c", 0, 0.5, 0.25], ["Co", "2d", 0, 0.5, 0.75], ["Si", "4e", 0, 0, 0.359]], "relaxed_in": "r²SCAN", "starting_structure": "a calculated one from the Open Quantum Materials Database"}, "ground_state": {"method": "r²SCAN", "program": "dft", "energy_above_hull_meV_per_atom": 34, "magnetic_order": "antiferromagnetic", "kind_of_order_is_decided_in_this_method": null}, "notes_on_the_results": {"notes": ["In this calculation it is a metal.", "All of one atom's couplings add up to: Fe +121, Co +179 meV. In such a sum each counts as positive where it favours this order. The model fades them out between 12 and 24 Å, and each sum is of the faded ones, though the chief couplings are given whole. In the model, parallel spins lie 226 meV per spin above this order, with the structure held.", "In the model this order is stable against every small turn, so no spiral, canting or other order lies lower.", "Pairs with the small moments of Co carry 79% of the couplings. Such moments change their size as they turn, which the model leaves out, so the temperatures are rough. Couplings that oppose this order cancel 41% of those that favour it. The Monte Carlo's figure is sensitive to errors in that share.", "The magnons are from linear spin-wave theory without anisotropy. The higher magnons would be broadened by the electrons' spin flips.", "The response is on a k-mesh of 576 points, with a smearing of 0.1 eV.", "A metal's distant couplings converge slowly. In our test on 142 metals of up to 16 atoms, by the force theorem, a k-mesh 1.5 times as fine, with the couplings faded out by 36 Å, changed the mean-field temperature by a median 1%. It changed those stiffnesses and magnon speeds that we would give as values by a median 3%, and one in ten by over 14%, and it reversed the order's stability against small turns in 9 of the metals.", "The remaining notes are on the crystal's structure and ground state.", "Whether the kind of order is decided isn't given, since it didn't pass our checks."]}, "run_times": {"this_property": ["r²SCAN single point (10 atoms, 100 k-points, spin-polarised, light settings): 12 s on 4 vCPUs (AMD EPYC).", "r²SCAN single point with exchange couplings (10 atoms, 576 k-points, spin-polarised): 17 min on 8 vCPUs (Intel Xeon).", "UppASD, classical Heisenberg Monte Carlo temperature scan with the model's ground state and spin waves (4 spins and 2,856 couplings per cell, supercells of some thousands of spins): 4.9 min on 4 vCPUs (AMD EPYC).", "Together these used 2.7 vCPU-hours."]}}